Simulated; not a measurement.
{"formula": "Sr3As2F", "space_group": "C2/c", "property": "electric field gradients and quadrupole couplings", "method": {"name": "r²SCAN+rVV10", "program": "dft", "known_error": "In our tests on 74 crystals, 83 quadrupole couplings of various elements lay typically 10% from the measured ones, and within 25% four times in five, though small ones can be far off."}, "notes": ["The gradients are for atoms at rest. Vzz is the tensor's principal value of largest size. A coupling is the size of eQVzz/h, for the isotope's tabulated quadrupole moment Q (Stone, IAEA, INDC(NDS)-0833, 2021). A site's number counts its element's sites in the structure's order.", "The remaining notes are on the crystal's structure and ground state.", "The gap in r²SCAN+rVV10 is typically 20 to 30% too narrow, by our tests."], "caution": "Some of these results are doubtful; see the notes after them.", "structure": {"cell": {"a": 6.372, "b": 14.42, "c": 14.67, "beta": 99.73}, "sites": [["Sr", "4e", 0, -0.0004, 0.25], ["Sr", "4e", 0, 0.6099, 0.25], ["Sr", "8f", 0.181, 0.3146, 0.3735], ["Sr", "8f", 0.2404, 0.0882, 0.0174], ["As", "8f", 0.1535, 0.1972, 0.8199], ["As", "8f", 0.2391, 0.105, 0.425], ["F", "8f", 0.2139, 0.4942, 0.3393]], "relaxed_in": "r²SCAN+rVV10", "starting_structure": "a calculated one from the Alexandria database"}, "values": {"sites": {"Sr1": {"Vzz_1e21_V_per_m2": -4.16, "asymmetry": 0.38, "isotope": "87Sr", "quadrupole_coupling_size_MHz": 30.6, "highest_NQR_line_MHz": 5.05}, "Sr2": {"Vzz_1e21_V_per_m2": -6.63, "asymmetry": 0.73, "isotope": "87Sr", "quadrupole_coupling_size_MHz": 48.9, "highest_NQR_line_MHz": 7.78}, "Sr3": {"Vzz_1e21_V_per_m2": 4.62, "asymmetry": 0.21, "isotope": "87Sr", "quadrupole_coupling_size_MHz": 34.1, "highest_NQR_line_MHz": 5.66}, "Sr4": {"Vzz_1e21_V_per_m2": 2.47, "asymmetry": 0.98, "isotope": "87Sr", "quadrupole_coupling_size_MHz": 18.2, "highest_NQR_line_MHz": 2.79}, "As1": {"Vzz_1e21_V_per_m2": 34.7, "asymmetry": 0.09, "Vzz_axis": "towards a neighbouring As", "isotope": "75As", "quadrupole_coupling_size_MHz": 261, "highest_NQR_line_MHz": 131}, "As2": {"Vzz_1e21_V_per_m2": 3.45, "asymmetry": 0.88, "Vzz_axis": "at 88° to its shortest bond (to Sr)", "isotope": "75As", "quadrupole_coupling_size_MHz": 26.0, "highest_NQR_line_MHz": 14.6}, "F": {"Vzz_1e21_V_per_m2": 1.79, "asymmetry": 0.65}}}, "ground_state": {"method": "r²SCAN+rVV10", "program": "dft", "energy_above_hull_meV_per_atom": 82, "magnetic_order": "none"}, "notes_on_the_results": {"notes": ["By Löwdin's projections, As1's p orbital along the axis of Vzz holds 0.92 electrons, and the two across it 1.46 each on average; As2's p orbital along the axis of Vzz holds 1.36 electrons, and the two across it 1.39 each on average. These counts move charge from anions to cations, so they compare only between sites with like neighbours, and to about 0.03 electron. In our tests such counts followed large changes of a gradient, but not always those of about 10%.", "Where the asymmetry is near 1, Vzz's sign and axis say little."]}, "run_times": {"this_property": ["r²SCAN+rVV10 single point with electric field gradients (24 atoms, 75 k-points): 13 s on 16 vCPUs (AMD EPYC).", "r²SCAN+rVV10 single point (24 atoms, 75 k-points): 47 s on 16 vCPUs (Intel Xeon).", "Together these used 16 vCPU-minutes."]}}